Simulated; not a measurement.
{"formula": "ZrMnP", "space_group": "Pnma", "property": "phonon spectrum", "method": {"name": "harmonic phonons by finite displacements in r²SCAN", "program": "The DFT code for the forces and phonopy 4.13 for the interpolation, with our own scripts for the force constants and sums", "known_error": "In our tests on crystals that r²SCAN makes magnetic metals, the highest optical frequency at Γ, without any longitudinal shift, was typically 4% from the measured one and at worst 19% (12 crystals), but it gave a stable ferromagnet (hcp Co) a large imaginary mode in two programs."}, "notes": ["The force constants are from frozen waves at 8 distinct wavevectors, on a superlattice that is at least 7 Å across.", "The electrons are smeared by 0.15 eV, which weakens any anomaly that comes from the Fermi surface.", "On a superlattice under 10 Å across the displacements may be off by 5% or more, since it has few of the long waves on which they rest.", "The sums over the modes are given whether or not the crystal survives to each temperature, and leave out anharmonicity, thermal expansion, the electrons' part and the spins' part.", "The k-points can move a metal's low modes far: in our tests a denser mesh raised one by half in one metal, and made a large imaginary one real in another.", "An instability that the Fermi surface causes between the calculated wavevectors could be missed, as could a weak one to a uniform strain.", "The Debye temperature is that of a Debye spectrum with the same mean frequency, and can lie far from the usual one, which rests on the sound waves.", "The dispersion's lines are in the reciprocal axes of the conventional cell, and run from Γ up to the wave that doubles the primitive cell. A point with * is interpolated, which is least sure for the lowest branches, and can make a real mode imaginary. On a superlattice under 10 Å across, a low mode with * can be off by half or more, as one was in our test of HfVGe.", "Wavevectors q are in the reciprocal axes of the conventional cell.", "The remaining notes are on the crystal's structure and ground state.", "r²SCAN can give a metal moments that are too large, or that the real one lacks, and can choose the wrong order."], "caution": "The crystal's structure or ground state is in some doubt; see the notes after the results.", "structure": {"cell": {"a": 6.451, "b": 3.631, "c": 7.586}, "sites": [["Zr", "4c", 0.033, 0.25, 0.1761], ["Mn", "4c", 0.1346, 0.25, 0.5598], ["P", "4c", 0.2652, 0.25, 0.8721]], "relaxed_in": "r²SCAN", "starting_structure": "a calculated one from the Materials Project"}, "values": {"has_imaginary_modes": false, "highest_frequency_cm-1": 391, "optical_frequencies_at_gamma_cm-1": [136, 148, 159, 166, 169, 169, 181, 184, 193, 203, 203, 207, 208, 209, 209, 221, 232, 232, 234, 239, 253, 290, 291, 329, 330, 357, 357, 357, 358, 363, 369, 373, 379], "frequencies_at_zone_boundary_cm-1": {"q = (0, 0, 1/2)": [82, 82, 91, 91, 130, 130, 170, 170, 183, 183, 188, 188, 195, 195, 200, 200, 212, 212, 232, 232, 233, 233, 241, 241, 310, 310, 322, 322, 356, 356, 358, 358, 367, 367, 376, 376], "q = (1/2, 0, 0)": [99, 99, 115, 115, 153, 153, 154, 154, 176, 176, 177, 177, 187, 187, 208, 208, 219, 219, 229, 229, 243, 243, 247, 247, 293, 293, 327, 327, 361, 361, 365, 365, 365, 365, 373, 373], "q = (1/2, 0, 1/2)": [120, 120, 129, 129, 138, 138, 145, 145, 176, 176, 176, 176, 194, 194, 200, 200, 219, 219, 225, 225, 232, 232, 250, 250, 312, 312, 318, 318, 361, 361, 363, 363, 367, 367, 372, 372], "q = (1/2, 1/2, 1/2)": [151, 151, 151, 151, 175, 175, 175, 175, 188, 188, 188, 188, 191, 191, 191, 191, 221, 221, 221, 221, 232, 232, 232, 232, 317, 317, 317, 317, 355, 355, 355, 355, 386, 386, 386, 386], "q = (0, 1/2, 0)": [152, 152, 164, 164, 168, 168, 172, 172, 173, 173, 186, 186, 194, 194, 206, 206, 212, 212, 214, 214, 231, 231, 238, 238, 307, 307, 323, 323, 343, 343, 367, 367, 382, 382, 391, 391], "q = (0, 1/2, 1/2)": [153, 153, 161, 161, 168, 168, 169, 169, 179, 179, 185, 185, 196, 196, 198, 198, 217, 217, 221, 221, 228, 228, 232, 232, 305, 305, 324, 324, 342, 342, 367, 367, 382, 382, 390, 390], "q = (1/2, 1/2, 0)": [158, 158, 158, 158, 167, 167, 167, 167, 187, 187, 187, 187, 195, 195, 195, 195, 216, 216, 216, 216, 236, 236, 236, 236, 316, 316, 316, 316, 355, 355, 355, 355, 386, 386, 386, 386]}, "dispersion_cm-1": {"(ζ, 0, 0)": {"ζ = 0": [0, 0, 0, 136, 148, 159, 166, 169, 169, 181, 184, 193, 203, 203, 207, 208, 209, 209, 221, 232, 232, 234, 239, 253, 290, 291, 329, 330, 357, 357, 357, 358, 363, 369, 373, 379], "ζ = 1/4*": [51, 61, 84, 139, 142, 156, 157, 158, 178, 179, 182, 196, 196, 197, 198, 208, 215, 216, 223, 231, 237, 238, 243, 251, 290, 293, 328, 329, 358, 359, 361, 361, 366, 368, 370, 378], "ζ = 1/2": [99, 99, 115, 115, 153, 153, 154, 154, 176, 176, 177, 177, 187, 187, 208, 208, 219, 219, 229, 229, 243, 243, 247, 247, 293, 293, 327, 327, 361, 361, 365, 365, 365, 365, 373, 373]}, "(0, ζ, 0)": {"ζ = 0": [0, 0, 0, 136, 148, 159, 166, 169, 169, 181, 184, 193, 203, 203, 207, 208, 209, 209, 221, 232, 232, 234, 239, 253, 290, 291, 329, 330, 357, 357, 357, 358, 363, 369, 373, 379], "ζ = 1/4*": [94, 103, 126, 150, 151, 153, 168, 172, 175, 184, 189, 190, 193, 198, 203, 208, 210, 214, 227, 229, 233, 234, 234, 241, 291, 304, 323, 329, 350, 351, 360, 370, 376, 377, 378, 380], "ζ = 1/2": [152, 152, 164, 164, 168, 168, 172, 172, 173, 173, 186, 186, 194, 194, 206, 206, 212, 212, 214, 214, 231, 231, 238, 238, 307, 307, 323, 323, 343, 343, 367, 367, 382, 382, 391, 391]}, "(0, 0, ζ)": {"ζ = 0": [0, 0, 0, 136, 148, 159, 166, 169, 169, 181, 184, 193, 203, 203, 207, 208, 209, 209, 221, 232, 232, 234, 239, 253, 290, 291, 329, 330, 357, 357, 357, 358, 363, 369, 373, 379], "ζ = 1/4*": [43, 47, 68, 118, 128, 167, 168, 173, 176, 181, 181, 190, 192, 199, 205, 207, 209, 210, 228, 232, 233, 233, 239, 247, 297, 304, 321, 331, 356, 357, 358, 360, 361, 371, 372, 379], "ζ = 1/2": [82, 82, 91, 91, 130, 130, 170, 170, 183, 183, 188, 188, 195, 195, 200, 200, 212, 212, 232, 232, 233, 233, 241, 241, 310, 310, 322, 322, 356, 356, 358, 358, 367, 367, 376, 376]}}, "density_of_states": {"bin_width_cm-1": 20, "percent_of_modes": [0, 0, 0, 1, 1, 2, 4, 7, 11, 14, 11, 14, 3, 0, 1, 6, 4, 7, 10, 5]}, "mean_frequency_cm-1": 241, "mean_frequency_by_element_cm-1": {"Zr": 188, "Mn": 216, "P": 320}, "debye_temperature_of_the_mean_frequency_K": 463, "widest_gap_cm-1": 36, "branch_groups": [{"branches": 24, "range_cm-1": [0, 253], "kinetic_energy_percent": {"Zr": 47, "Mn": 45}}, {"branches": 4, "range_cm-1": [289, 331], "kinetic_energy_percent": {"P": 78, "Mn": 16}}, {"branches": 8, "range_cm-1": [342, 391], "kinetic_energy_percent": {"P": 85}}], "zero_point_energy_meV_per_atom": 44.9, "vibrational_free_energy_meV_per_atom": {"50 K": 45, "100 K": 43, "200 K": 32, "298 K": 12, "600 K": -93, "1000 K": -289}, "vibrational_entropy_J_per_K_mol_atoms": {"50 K": 0.8, "100 K": 5.3, "200 K": 16.0, "298 K": 24.3, "600 K": 40.6, "1000 K": 53.1}, "isochoric_heat_capacity_J_per_K_mol_atoms": {"50 K": 2.8, "100 K": 10.8, "200 K": 19.3, "298 K": 22.1, "600 K": 24.2, "1000 K": 24.7}, "isochoric_specific_heat_at_298_K_J_per_g_K": 0.374, "mean_on_site_force_constant_N_per_m": {"Zr": 206, "Mn": 162, "P": 197}, "rms_displacement_along_one_axis_at_298_K_Å": {"Zr": 0.057, "Mn": 0.063, "P": 0.062}, "rms_displacement_along_one_axis_at_0_K_Å": {"Zr": 0.033, "Mn": 0.039, "P": 0.043}, "rms_displacement_by_axis_at_298_K_Å": {"Zr": {"a": 0.057, "b": 0.057, "c": 0.057}, "Mn": {"a": 0.061, "b": 0.067, "c": 0.06}, "P": {"a": 0.06, "b": 0.058, "c": 0.068}}}, "ground_state": {"method": "r²SCAN", "program": "dft", "energy_above_hull_meV_per_atom": 0, "magnetic_order": "ferromagnetic", "kind_of_order_is_decided_in_this_method": false}, "notes_on_the_results": {"notes": ["The zone's boundary is listed only where a wave doubles the cell. The softest mode there has 56% of its kinetic energy on Zr, 28% on Mn and 15% on P, and moves the atoms mostly along a.", "The forces are those of its calculated ferromagnetic order at 0 K.", "The remaining notes are on the crystal's structure and ground state.", "Learned potentials relaxed some other structures of this formula and put them higher, and DFT didn't calculate them, so one may still be lower.", "The magnetic order is undecided, since the lowest states are too close to rank with confidence."]}, "run_times": {"this_property": ["r²SCAN single point, 51 runs (spin-polarised): from 28 s (12 atoms, 384 k-points) to 5.5 min (24 atoms, 192 k-points) on 16 vCPUs, summing to 2.0 h.", "phonopy, phonon spectrum and thermal properties from given force constants (12 atoms): 2 s on 4 vCPUs (AMD EPYC).", "phonopy, phonon density of states from given force constants (12 atoms): 1 s on 4 vCPUs (AMD EPYC).", "phonopy, phonon dispersion from given force constants (12 atoms): 2 s on 4 vCPUs (AMD EPYC).", "Together these used 31 vCPU-hours."]}}